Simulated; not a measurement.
{"formula": "Cd2SnO4", "space_group": "Pbam", "property": "the gap and the moments in a hybrid functional", "method": {"name": "a hybrid functional, starting from the crystal as relaxed in r²SCAN", "program": "dft", "settings": {"hybrid": "B3LYP"}, "run_in": "B3LYP", "as_run": ["The DFT code calculated the crystal as relaxed in r²SCAN, with no atom moved, in B3LYP, which has 20% exact exchange at every range, with parameters fitted to molecules."], "in_general": "Bands and any moments are made self-consistent in the hybrid from the ground state's magnetic order, with atoms held and without spin–orbit coupling. The less a crystal screens, the more exact exchange it needs. In our tests against 125 nonmagnetic solids' measured gaps, HSE06 was mostly nearer where PBE0 gave under 5 eV, which averaged 0.5 too wide. PBE0 was nearer above. Beyond 6.5 eV both fell short. The DFT code gives the levels and the moments, and our own scripts find the band edges among them."}, "notes": ["The DFT code calculated the crystal as relaxed in r²SCAN, with no atom moved, in B3LYP, which has 20% exact exchange at every range, with parameters fitted to molecules."], "structure": {"cell": {"a": 5.586, "b": 9.935, "c": 3.2}, "sites": [["Cd", "4g", 0.06, 0.3233, 0], ["Sn", "2b", 0, 0, 0.5], ["O", "4g", 0.2343, 0.0408, 0], ["O", "4h", 0.1361, 0.8082, 0.5]], "relaxed_in": "r²SCAN", "starting_structure": "a measured one from the Crystallography Open Database"}, "values": {"band_gap_by_B3LYP_in_eV": 2.37}, "notes_on_the_results": {"notes": ["Band gap (B3LYP): 2.37 eV, indirect, from the zone-boundary point k = (0, 0, 0.5) to Γ. The least direct gap is 2.41 eV, at Γ. r²SCAN's own gap is 1.13 eV, and its least direct gap is 1.15 eV. Here k is in the reciprocal axes of the conventional cell."]}, "run_times": {"this_calculation": ["B3LYP single point with band energies (14 atoms, 135 k-points, bands at 7 k-points): 50 s on 16 vCPUs (AMD EPYC)."]}}